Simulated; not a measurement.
{"formula": "MnF2", "space_group": "P4_2/mnm", "property": "sound speeds, the Debye temperature, and rough estimates of the thermal conductivity", "method": {"name": "Christoffel's equation for sound, starting from the crystal as relaxed in r²SCAN+rVV10", "program": "dft", "run_in": "r²SCAN+rVV10", "by_quantity": ["Debye temperature, longitudinal speed of sound, transverse speed of sound: r²SCAN+rVV10, from the elastic constants"], "in_general": "The elastic constants, from strained cells in the ground state's own method, give the speeds and the Debye temperature. Cahill's model gives the conductivity of a glass, and Slack's formula a rough one for the crystal, with no scattering calculated and the anharmonicity guessed from Poisson's ratio. In our test on 51 measured crystals, with r²SCAN's elastic constants, Slack's was typically off by a factor of 2.6, either way. The ground state's own program gives the stresses. Our own scripts fit the elastic constants to them, and apply the published formulas."}, "structure": {"cell": {"a": 4.844, "c": 3.288}, "sites": [["Mn", "2a", 0, 0, 0], ["F", "4f", 0.3037, 0.3037, 0]], "relaxed_in": "r²SCAN+rVV10", "starting_structure": "a measured one from the Crystallography Open Database"}, "values": {"longitudinal_sound_speed_of_a_polycrystal_in_km/s": 5.76, "shear_sound_speed_of_a_polycrystal_in_km/s": 2.56, "Debye_mean_of_the_sound_speeds_in_km/s": 2.78, "highest_sound_speed_in_any_direction_in_km/s": 6.58, "lowest_sound_speed_in_any_direction_in_km/s": 1.24, "acoustic_impedance_of_a_polycrystal_in_MRayl": 23.1, "Debye_temperature_from_the_elastic_constants_in_K": 353, "least_lattice_thermal_conductivity_at_300_K_by_Cahill's_model_in_W/(m_K)": 0.96, "lattice_thermal_conductivity_at_300_K_by_Slack's_formula_in_W/(m_K)": 1.7}, "notes_on_the_results": {"notes": ["Sound, from the elastic constants by the DFT code's r²SCAN+rVV10: in a polycrystal 5.76 km/s lengthwise and 2.56 in shear, from a bulk modulus of 97.9 GPa, a shear modulus of 26.3 GPa and a density of 4.00 g/cm³. Its acoustic impedance is 23.1 MRayl.", "The three waves' speeds in km/s are 5.12, 4.32 and 2.65 along a; 6.57, 2.65 and 2.65 along c. Over all directions they range from 1.24 to 6.58.", "Debye temperature: 353 K, from a mean speed of 2.78 km/s, which is over the single crystal's directions and weights the slowest waves most.", "Cahill's model gives 0.96 W/(m K) at 300 K for the conductivity that its lattice would have as a glass, which is roughly the least that it could have.", "Slack's formula gives 1.7 W/(m K) at 300 K, for 6 atoms in the primitive cell and a Grüneisen parameter of 2.37, which is only guessed from Poisson's ratio, 0.38. No scattering of phonons was calculated."]}, "run_times": {"this_calculation": ["r²SCAN+rVV10 relaxation in a fixed cell for the elastic constants, 5 runs (6 atoms, 216 k-points, spin-polarised): from 10 s (1 step) to 86 s (4 steps) on 16 vCPUs (Intel Xeon), summing to 3.5 min."]}}